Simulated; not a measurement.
{"material": "amorphous Be₀.₇Mg₀.₃O₀.₇₃N₀.₁₈ on InAs", "family": "amorphous insulators on silicon, germanium and other cubic channels", "design": {"channel": "InAs", "host": "Be", "guest": "Mg", "share": 0.3, "nitrogen": 0.2}, "what": "one cell of amorphous Be₀.₇Mg₀.₃O₀.₇₃N₀.₁₈", "formula": "Be54Mg23N14O56", "method": "Quenched from the melt with the learned potential PET-MAD, which also gave the vibrations, and relaxed with its cell in r²SCAN (our DFT code). The gap with vibrations is from one snapshot, so its difference from the gap at rest is noisy. A gap is at Γ. It passes over one filled level for every 20 anions, and up to as many empty ones that are spread over fewer than ten atoms. The optical permittivity is from r²SCAN in VASP.", "check_against_measurements": {"summary": "This method failed its check, against internal photoemission from one group on 12 channels and photoemission from seven groups on silicon. Between channels, a change in the insulator's conduction edge over the channel's valence edge was 0.68 eV off (root mean square), where 0.5 was allowed and predicting no change gives 0.70. A change of insulator was 0.69 eV off for electrons, against 0.64, and 0.87 for holes, against 0.92. Without silica, both were about twice as far off as predicting no change. Against internal photoemission, the conduction edges of insulators other than silica lay 0.5 eV too low on silicon, on average, and 0.5 eV too high on germanium. Barriers for holes were 0.7 eV too high on average, and Al₂O₃'s and HfO₂'s on silicon 0.9 to 2.3 eV too high. Nine of the alloy channels weren't compared, SiGe among them. The channel's gap, which the barrier for electrons subtracts, is unchecked, as are the density, the permittivity and the bonds.", "properties": {}}, "caveats": ["By our own rule, a cell is partly crystallised if its cations' strongest Bragg peak is over half a perfect crystal's. Glassy ones have 0.15 to 0.4 of it, and some lie between.", "The hybrid's gaps of these glasses can miss those of real films by about 2 eV either way. Silica's is 9.9 eV against a measured 8.9 (Afanas'ev and Stesmans, 2000)."], "quench_ps": 15.3, "partly_crystallised": false, "density_g_cm3": 2.454, "optical_permittivity_zz": 2.964, "gap_ev": {"r2scan": 3.558, "hse06": 4.451, "dielectric_dependent_pbe0": 5.922, "dielectric_dependent_pbe0_with_vibrations": 5.816}, "cations": {"Be": {"anions_around": 3.315, "median_bond_angstrom": 1.61}, "Mg": {"anions_around": 4.522, "median_bond_angstrom": 2.048}}, "largest_force_left_ev_angstrom": 0.042, "structure_from_learned_potential": {"lattice_angstrom": [[11.35, 0.0, 0.0], [0.0, 11.35, 0.0], [0.0, 0.0, 11.35]], "sites_fractional": [["N", 0.5026, 0.0924, 0.8277], ["O", 0.3337, 0.4669, 0.9702], ["Be", 0.6989, 0.0616, 0.1831], ["O", 0.5492, 0.5703, 0.3322], ["Mg", 0.5757, 0.9227, 0.7862], ["O", 0.5734, 0.3583, 0.254], ["O", 0.1681, 0.1659, 0.3362], ["O", 0.6225, 0.4247, 0.7797], ["Be", 0.6418, 0.479, 0.2668], ["O", 0.0919, 0.457, 0.6455], ["Mg", 0.0185, 0.7755, 0.0437], ["Be", 0.4047, 0.7488, 0.837], ["O", 0.0642, 0.1099, 0.9215], ["Be", 0.9266, 0.8883, 0.8241], ["O", 0.5262, 0.7333, 0.1798], ["Be", 0.0204, 0.5864, 0.2147], ["Be", 0.6643, 0.6772, 0.9137], ["O", 0.5972, 0.1457, 0.2226], ["O", 0.1304, 0.5402, 0.1286], ["O", 0.7805, 0.2372, 0.4665], ["Be", 0.7371, 0.4757, 0.8403], ["Be", 0.2012, 0.9208, 0.1798], ["Be", 0.8905, 0.9816, 0.2706], ["Be", 0.0937, 0.104, 0.2335], ["O", 0.8186, 0.4018, 0.9154], ["Mg", 0.6439, 0.1507, 0.9525], ["O", 0.9983, 0.2791, 0.0999], ["Be", 0.1101, 0.2614, 0.4192], ["Mg", 0.5054, 0.4182, 0.4106], ["N", 0.3482, 0.0528, 0.4683], ["N", 0.3281, 0.4566, 0.7402], ["Be", 0.6755, 0.1803, 0.5268], ["Be", 0.5886, 0.354, 0.6688], ["N", 0.2808, 0.5227, 0.5025], ["Be", 0.612, 0.7943, 0.2685], ["Be", 0.2711, 0.1497, 0.1432], ["O", 0.952, 0.4675, 0.2462], ["Be", 0.7901, 0.5389, 0.5068], ["Be", 0.436, 0.203, 0.887], ["Be", 0.8103, 0.0793, 0.7595], ["O", 0.1122, 0.7062, 0.9195], ["O", 0.5801, 0.8461, 0.6192], ["O", 0.619, 0.2297, 0.6402], ["Mg", 0.2304, 0.6571, 0.216], ["N", 0.1691, 0.0531, 0.1243], ["Be", 0.9108, 0.2153, 0.1836], ["O", 0.3533, 0.6964, 0.3346], ["Be", 0.9809, 0.3648, 0.6062], ["Mg", 0.3294, 0.0054, 0.8156], ["O", 0.3376, 0.2596, 0.6181], ["Be", 0.1463, 0.0195, 0.9886], ["Be", 0.8838, 0.7558, 0.2518], ["Be", 0.2737, 0.0529, 0.3474], ["Be", 0.3472, 0.5919, 0.7334], ["Be", 0.3531, 0.1896, 0.5047], ["O", 0.0177, 0.03, 0.5237], ["O", 0.7629, 0.0154, 0.2984], ["O", 0.7421, 0.5145, 0.1676], ["O", 0.5119, 0.2737, 0.9806], ["O", 0.7982, 0.1776, 0.8524], ["O", 0.303, 0.24, 0.8558], ["N", 0.166, 0.1043, 0.6964], ["N", 0.7008, 0.6408, 0.5405], ["O", 0.4071, 0.8635, 0.766], ["Be", 0.0612, 0.0779, 0.79], ["O", 0.5136, 0.4264, 0.5828], ["O", 0.9595, 0.1076, 0.2591], ["Be", 0.6651, 0.9611, 0.5811], ["Be", 0.2635, 0.2077, 0.7201], ["Mg", 0.5003, 0.0711, 0.3519], ["Be", 0.7763, 0.6498, 0.1559], ["Be", 0.3848, 0.3916, 0.6303], ["Be", 0.2236, 0.7934, 0.9725], ["Mg", 0.5014, 0.4361, 0.9064], ["Be", 0.6693, 0.2605, 0.2413], ["O", 0.5587, 0.8998, 0.3411], ["N", 0.7444, 0.7295, 0.2948], ["O", 0.3748, 0.5582, 0.1539], ["O", 0.7353, 0.6081, 0.8143], ["Be", 0.5914, 0.1276, 0.7227], ["O", 0.1433, 0.3827, 0.3736], ["Mg", 0.8548, 0.3996, 0.0831], ["Be", 0.456, 0.7887, 0.6512], ["O", 0.714, 0.7084, 0.0458], ["O", 0.3636, 0.7593, 0.5451], ["N", 0.2742, 0.3015, 0.1467], ["Be", 0.0654, 0.1356, 0.5947], ["Be", 0.7896, 0.7322, 0.7813], ["O", 0.683, 0.8073, 0.8532], ["Be", 0.2928, 0.2475, 0.2887], ["Be", 0.0609, 0.3976, 0.7673], ["N", 0.7381, 0.0388, 0.0527], ["O", 0.3635, 0.1242, 0.2422], ["Mg", 0.5993, 0.5745, 0.6715], ["Mg", 0.1315, 0.257, 0.986], ["O", 0.9248, 0.895, 0.9604], ["O", 0.9341, 0.0175, 0.7591], ["N", 0.7658, 0.8881, 0.5029], ["O", 0.3588, 0.3045, 0.3981], ["Mg", 0.1008, 0.3851, 0.2016], ["Be", 0.6743, 0.6207, 0.3939], ["O", 0.6221, 0.0637, 0.4837], ["O", 0.8952, 0.4466, 0.5327], ["Be", 0.6802, 0.9642, 0.3989], ["O", 0.2287, 0.9215, 0.3163], ["O", 0.6965, 0.0301, 0.7034], ["Be", 0.6868, 0.7781, 0.5553], ["Be", 0.857, 0.2998, 0.8336], ["O", 0.1326, 0.4009, 0.8815], ["N", 0.9114, 0.7819, 0.7359], ["Be", 0.5868, 0.6737, 0.0806], ["Be", 0.3417, 0.642, 0.4583], ["Mg", 0.1677, 0.553, 0.9632], ["Mg", 0.0968, 0.8131, 0.3806], ["Be", 0.8068, 0.3682, 0.455], ["N", 0.9411, 0.8626, 0.3179], ["Mg", 0.079, 0.5231, 0.4541], ["O", 0.7934, 0.2751, 0.1943], ["Be", 0.3187, 0.4366, 0.1061], ["Be", 0.4528, 0.6366, 0.2525], ["O", 0.088, 0.6456, 0.3303], ["Mg", 0.9294, 0.8937, 0.594], ["Be", 0.3999, 0.6018, 0.0157], ["Be", 0.2226, 0.5069, 0.6396], ["Be", 0.8245, 0.4809, 0.277], ["Mg", 0.9013, 0.1221, 0.4329], ["Mg", 0.1995, 0.9846, 0.557], ["O", 0.1828, 0.8015, 0.1168], ["O", 0.3407, 0.7113, 0.9495], ["O", 0.2175, 0.9276, 0.9211], ["O", 0.2253, 0.6542, 0.6982], ["Mg", 0.0701, 0.7113, 0.7552], ["Mg", 0.8956, 0.0725, 0.9716], ["Mg", 0.4738, 0.2532, 0.1518], ["N", 0.7388, 0.4711, 0.3864], ["O", 0.952, 0.3214, 0.7392], ["Be", 0.2775, 0.3899, 0.8545], ["O", 0.134, 0.8192, 0.5575], ["Be", 0.8151, 0.827, 0.3875], ["Be", 0.2679, 0.4087, 0.4263], ["O", 0.9235, 0.6765, 0.1492], ["O", 0.4625, 0.6637, 0.7384], ["Be", 0.238, 0.7458, 0.5989], ["Mg", 0.7535, 0.8722, 0.0028], ["O", 0.5402, 0.5984, 0.9756], ["O", 0.0299, 0.2503, 0.5257], ["Mg", 0.3911, 0.859, 0.398]]}, "structure_after_r2scan": {"lattice_angstrom": [[11.064, -0.148, -0.006], [-0.148, 11.259, 0.005], [-0.006, 0.005, 11.616]], "sites_fractional": [["N", 0.514, 0.0916, 0.8304], ["O", 0.3372, 0.4663, 0.9681], ["Be", 0.6948, 0.0602, 0.1918], ["O", 0.548, 0.5711, 0.3323], ["Mg", 0.5799, 0.9219, 0.7812], ["O", 0.5591, 0.359, 0.2499], ["O", 0.1624, 0.1621, 0.3362], ["O", 0.6185, 0.423, 0.7821], ["Be", 0.6327, 0.4802, 0.2633], ["O", 0.0672, 0.4895, 0.6807], ["Mg", 0.0161, 0.7714, 0.0388], ["Be", 0.4003, 0.75, 0.828], ["O", 0.0765, 0.1125, 0.9204], ["Be", 0.9369, 0.8861, 0.8253], ["O", 0.5257, 0.7357, 0.1814], ["Be", 0.0139, 0.5846, 0.2088], ["Be", 0.6638, 0.6793, 0.92], ["O", 0.5949, 0.1456, 0.2246], ["O", 0.1251, 0.5383, 0.1239], ["O", 0.7996, 0.2225, 0.4737], ["Be", 0.7369, 0.4769, 0.838], ["Be", 0.1994, 0.9195, 0.1761], ["Be", 0.8797, 0.987, 0.2446], ["Be", 0.0859, 0.0989, 0.2356], ["O", 0.8193, 0.4021, 0.9117], ["Mg", 0.651, 0.1423, 0.9601], ["O", 0.9853, 0.2774, 0.0905], ["Be", 0.1088, 0.2608, 0.4203], ["Mg", 0.5202, 0.4163, 0.4177], ["N", 0.347, 0.0571, 0.4644], ["N", 0.3118, 0.4589, 0.7334], ["Be", 0.6858, 0.176, 0.534], ["Be", 0.5868, 0.3543, 0.6702], ["N", 0.2492, 0.5292, 0.5034], ["Be", 0.6122, 0.7925, 0.2721], ["Be", 0.2632, 0.1512, 0.1497], ["O", 0.9481, 0.4645, 0.2474], ["Be", 0.7894, 0.5284, 0.4986], ["Be", 0.4458, 0.2017, 0.8887], ["Be", 0.8226, 0.077, 0.7622], ["O", 0.1053, 0.6992, 0.9163], ["O", 0.5915, 0.8405, 0.6198], ["O", 0.6285, 0.2329, 0.6415], ["Mg", 0.2273, 0.6603, 0.2094], ["N", 0.1615, 0.0511, 0.125], ["Be", 0.8995, 0.218, 0.1813], ["O", 0.3469, 0.6911, 0.3342], ["Be", 0.9875, 0.3755, 0.6133], ["Mg", 0.3269, 0.0053, 0.8081], ["O", 0.3522, 0.2573, 0.621], ["Be", 0.1509, 0.0184, 0.9893], ["Be", 0.892, 0.7546, 0.251], ["Be", 0.2713, 0.055, 0.3452], ["Be", 0.341, 0.5946, 0.7284], ["Be", 0.3548, 0.1945, 0.5051], ["O", 0.0216, 0.0438, 0.5292], ["O", 0.7558, 0.011, 0.3031], ["O", 0.7334, 0.5118, 0.1674], ["O", 0.5207, 0.268, 0.9877], ["O", 0.8036, 0.1686, 0.8604], ["O", 0.3173, 0.2476, 0.8528], ["N", 0.1794, 0.1011, 0.7008], ["N", 0.7075, 0.6357, 0.5353], ["O", 0.4072, 0.8651, 0.7567], ["Be", 0.0731, 0.0768, 0.7927], ["O", 0.5131, 0.4316, 0.5868], ["O", 0.9497, 0.114, 0.2539], ["Be", 0.6745, 0.9595, 0.5826], ["Be", 0.2767, 0.2096, 0.7224], ["Mg", 0.4986, 0.0726, 0.3562], ["Be", 0.7748, 0.6474, 0.1607], ["Be", 0.3823, 0.3927, 0.6352], ["Be", 0.2228, 0.7923, 0.9668], ["Mg", 0.5099, 0.4318, 0.9191], ["Be", 0.6596, 0.2666, 0.2418], ["O", 0.5552, 0.8952, 0.346], ["N", 0.7473, 0.7288, 0.2972], ["O", 0.3726, 0.5621, 0.1486], ["O", 0.7336, 0.611, 0.8198], ["Be", 0.604, 0.1306, 0.7268], ["O", 0.1404, 0.3791, 0.3594], ["Mg", 0.8534, 0.4074, 0.0756], ["Be", 0.4574, 0.7874, 0.6463], ["O", 0.7166, 0.7123, 0.0506], ["O", 0.3613, 0.7597, 0.5414], ["N", 0.2687, 0.3021, 0.1447], ["Be", 0.0748, 0.148, 0.6023], ["Be", 0.7886, 0.737, 0.7877], ["O", 0.6834, 0.8118, 0.8612], ["Be", 0.2878, 0.2529, 0.2925], ["Be", 0.0504, 0.4006, 0.7817], ["N", 0.7557, 0.0424, 0.0715], ["O", 0.36, 0.1301, 0.245], ["Mg", 0.6009, 0.5767, 0.6704], ["Mg", 0.1361, 0.2578, 0.9927], ["O", 0.9303, 0.8976, 0.9587], ["O", 0.9457, 0.0147, 0.7599], ["N", 0.7791, 0.8928, 0.4992], ["O", 0.3542, 0.3108, 0.4043], ["Mg", 0.0956, 0.3818, 0.196], ["Be", 0.6773, 0.6232, 0.3918], ["O", 0.6235, 0.0605, 0.4886], ["O", 0.9066, 0.4451, 0.5208], ["Be", 0.6737, 0.9596, 0.4036], ["O", 0.2327, 0.9202, 0.3081], ["O", 0.7068, 0.0317, 0.6999], ["Be", 0.7011, 0.7749, 0.5534], ["Be", 0.8556, 0.2951, 0.8347], ["O", 0.1296, 0.3959, 0.8888], ["N", 0.9135, 0.7799, 0.7382], ["Be", 0.5864, 0.6766, 0.0836], ["Be", 0.3265, 0.6421, 0.4572], ["Mg", 0.1687, 0.5515, 0.9632], ["Mg", 0.0954, 0.818, 0.3742], ["Be", 0.8151, 0.3552, 0.4542], ["N", 0.944, 0.8759, 0.3006], ["Mg", 0.0613, 0.5201, 0.4271], ["O", 0.7904, 0.2953, 0.2077], ["Be", 0.3175, 0.4378, 0.1032], ["Be", 0.4496, 0.6361, 0.253], ["O", 0.0785, 0.6529, 0.318], ["Mg", 0.9472, 0.8925, 0.6025], ["Be", 0.3997, 0.6032, 0.0102], ["Be", 0.2046, 0.516, 0.6419], ["Be", 0.8138, 0.4384, 0.2696], ["Mg", 0.8834, 0.0764, 0.429], ["Mg", 0.2004, 0.9921, 0.5563], ["O", 0.1836, 0.8009, 0.1095], ["O", 0.3409, 0.7111, 0.9422], ["O", 0.2219, 0.9278, 0.9216], ["O", 0.2234, 0.6666, 0.6993], ["Mg", 0.053, 0.671, 0.7557], ["Mg", 0.9105, 0.078, 0.9805], ["Mg", 0.4665, 0.2493, 0.15], ["N", 0.7316, 0.4516, 0.387], ["O", 0.9481, 0.3147, 0.7381], ["Be", 0.2771, 0.3908, 0.8512], ["O", 0.1296, 0.8262, 0.5457], ["Be", 0.8199, 0.8374, 0.3774], ["Be", 0.2582, 0.4133, 0.4286], ["O", 0.9209, 0.674, 0.147], ["O", 0.4626, 0.6641, 0.7349], ["Be", 0.2308, 0.7513, 0.597], ["Mg", 0.7586, 0.8765, 0.0067], ["O", 0.5425, 0.6007, 0.9777], ["O", 0.0668, 0.2721, 0.5447], ["Mg", 0.3842, 0.8566, 0.3962]]}, "run_times": ["r²SCAN and HSE06 on the channel's crystal in our DFT code (8 atoms): 52 s on 16 vCPUs (AMD EPYC).", "melt, quench and vibrations of the glass with PET-MAD, 6 runs (147 atoms): 3,899 to 4,101 s each on 4 vCPUs (AMD EPYC).", "r²SCAN relaxation of the glass in our DFT code, 6 runs (147 atoms): 151 to 404 s each on 16 vCPUs (AMD EPYC, Intel Xeon).", "levels of the glass in our DFT code, once with HSE06 and twice with dielectric-dependent PBE0, 6 runs (147 atoms): 211 to 841 s each on 16 vCPUs (AMD EPYC, Intel Xeon).", "melt and quench of the insulator on the channel with PET-MAD, 10 runs (328 atoms): 1,598 to 2,712 s each on 16 vCPUs (AMD EPYC).", "r²SCAN relaxation of the stack in our DFT code, 10 runs (328 atoms): 395 to 664 s each on 16 vCPUs (AMD EPYC, Intel Xeon)."]}